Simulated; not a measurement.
{"formula": "LiIn5Cl6", "space_group": "C2/m", "property": "relaxed structure and formation energy", "method": {"name": "r²SCAN+rVV10", "program": "dft"}, "notes": ["A learned potential took the relaxation's first steps, and DFT finished it. No distortion of lower symmetry was looked for, except any that an order of spins or orbitals brings, so the crystal may be unstable against one.", "The hull is built from a list of measured and predicted phases of these elements, in the same method. Most of those were relaxed by a learned potential and then loosely by DFT, which in a few left the potential's cell as it was.", "A label such as In1 counts that element's sites, in the structure's order.", "The formation energy is relative to bcc Li, fcc In and Cl₂ molecules.", "Our list of phases has no other structure of this formula, so none was compared."], "caution": "Some of these results are doubtful; see the notes after them.", "structure": {"cell": {"a": 8.164, "b": 11.294, "c": 7.086, "beta": 102.42}, "sites": [["Li", "2a", 0, 0, 0], ["In", "2d", 0, 0.5, 0.5], ["In", "4g", 0, 0.3489, 0], ["In", "4h", 0, 0.1939, 0.5], ["Cl", "4i", 0.1821, 0, 0.6926], ["Cl", "8j", 0.1879, 0.1526, 0.188]], "relaxed_in": "r²SCAN+rVV10", "before_relaxation": {"source": "a calculated one from the Alexandria database", "space_group": "C2/m", "cell": {"a": 8.046, "b": 11.771, "c": 7.648, "beta": 104.74}, "sites": [["Li", "2a", 0, 0, 0], ["In", "2d", 0, 0.5, 0.5], ["In", "4g", 0, 0.3453, 0], ["In", "4h", 0, 0.1871, 0.5], ["Cl", "4i", 0.198, 0, 0.6923], ["Cl", "8j", 0.1893, 0.1503, 0.193]]}}, "values": {"formation_energy_eV_per_atom": -1.144, "energy_above_hull_meV_per_atom": 52, "cohesive_energy_eV_per_atom": 3.04, "band_gap_eV": 0.78, "gap_is_direct": false, "least_direct_gap_eV": 0.99, "density_g_per_cm3": 4.13, "volume_Å3_per_atom": 26.59, "magnetic_order": "none", "dimensions_of_bonding": 3, "is_polar": false, "nearest_neighbours_Å": {"Li–Cl": 2.49, "In–Cl": 2.83}, "neighbours": {"Li": "6 Cl (4 at 2.49 and 2 at 2.89 Å) [LiCl₆ octahedron, uneven bonds]", "In1": "6 Cl (2 at 3.18 and 4 at 3.45 Å) and 2 In at 3.46 Å", "In2": "4 Cl (2 at 2.86 and 2 at 3.12 Å) and 1 In at 3.41 Å [InCl₄, with angles of 78, 102 and 179°; 2 more Cl at 3.46 Å]", "In3": "4 Cl (2 at 2.83 and 2 at 2.99 Å) and 1 In at 3.46 Å [InCl₄, all to one side, with angles of 78, 80, 86 and 162°; 2 more Cl at 3.46 Å]", "Cl1": "3 In (2 at 2.83 and 1 at 3.18 Å) and 1 Li at 2.89 Å", "Cl2": "1 Li at 2.49 Å and 5 In at 2.86 to 3.46 Å"}, "shortest_distances_of_other_pairs_Å": {"Li–In": 3.94}, "lowest_mixture_of_other_formulas": [{"formula": "In7Cl9", "space_group": "Pa-3", "share_of_atoms": 0.741, "formation_energy_eV_per_atom": -1.137, "structure_is_from": "the Materials Project"}, {"formula": "LiCl", "space_group": "Fm-3m", "share_of_atoms": 0.167, "formation_energy_eV_per_atom": -2.126, "structure_is_from": "the Materials Project"}, {"formula": "In", "share_of_atoms": 0.093}], "energy_above_that_mixture_meV_per_atom": 52}, "notes_on_the_results": {"notes": ["Through its 6 Cl, Li shares edges with 8 In, and corners with 6 In. Through its 6 Cl, In1 shares edges with 2 Li and 4 In, and corners with 2 Li and 8 In (In–Cl–In 73 to 159°). Through its 4 Cl, In2 shares edges with 1 Li and 2 In, and corners with 2 Li and 8 In (In–Cl–In 73 to 159°). Through its 4 Cl, In3 shares edges with 2 Li and 3 In, and corners with 4 In (In–Cl–In 85 to 156°).", "No moments survive from a start with parallel spins.", "The band gap is indirect, from the zone-boundary point k = (0.5, 0.5, −0.5) to Γ. The least direct gap lies at Γ. Here k is in the reciprocal axes of the conventional cell.", "At its size, the gap in r²SCAN+rVV10 is typically 20 to 40% too narrow, by our tests, and can be under half the real one."], "on_the_method": {"known_error": "On compounds with a large volume per atom in our tests, it missed measured formation enthalpies by 0.06 eV per atom and volumes by 1.7% on average. Its competing phases and elements may have used any of our builds. Put on one zero, their energies agreed within 0.13 meV per atom in nine of ten, but about one magnetic run in fifty ended in another state."}}, "run_times": {"relaxation_and_ground_state": ["The learned potential PET-MAD, first guess at the structure, which DFT may not use (12 atoms): 14 s on 4 vCPUs (AMD EPYC).", "r²SCAN+rVV10 single point (12 atoms, 24 k-points, spin-polarised): 18 s on 4 vCPUs (Intel Xeon).", "r²SCAN+rVV10 relaxation, 3 runs (12 atoms): from 7 s (128 k-points, 2 steps) to 13 s (63 k-points, 6 steps) on 16 vCPUs (Intel Xeon), summing to 28 s.", "r²SCAN+rVV10 single point with band energies, 2 runs (12 atoms, 84 k-points): 8 s (bands at 27 k-points) and 10 s (bands at 125 k-points) on 16 vCPUs.", "Together these used 14 vCPU-minutes."]}}